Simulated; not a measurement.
{"formula": "LaLuO3", "space_group": "Pnma", "property": "electric field gradients and quadrupole couplings", "method": {"name": "r²SCAN", "program": "dft", "known_error": "In our tests on 74 crystals, 83 quadrupole couplings of various elements lay typically 10% from the measured ones, and within 25% four times in five, though small ones can be far off."}, "notes": ["The gradients are for atoms at rest. Vzz is the tensor's principal value of largest size. A coupling is the size of eQVzz/h, for the isotope's tabulated quadrupole moment Q (Stone, IAEA, INDC(NDS)-0833, 2021). A site's number counts its element's sites in the structure's order.", "Spin–orbit coupling is left out, which can move the gradients at and beside Lu. In our tests it moved some heavy elements' by next to nothing, and Bi's in Bi₂Se₃ by over half.", "The remaining notes are on the crystal's structure and ground state.", "The gap in r²SCAN is typically 20 to 30% too narrow, by our tests."], "structure": {"cell": {"a": 6.007, "b": 8.373, "c": 5.819}, "sites": [["La", "4c", 0.049, 0.25, 0.4856], ["Lu", "4a", 0, 0, 0], ["O", "4c", 0.4496, 0.25, 0.6199], ["O", "8d", 0.1964, 0.5637, 0.6947]], "relaxed_in": "r²SCAN", "starting_structure": "a calculated one from the Materials Project"}, "values": {"sites": {"La": {"Vzz_1e21_V_per_m2": -14.8, "asymmetry": 0.42, "Vzz_axis": "at 64° to its shortest bond (to O)", "isotope": "139La", "quadrupole_coupling_size_MHz": 73.8, "highest_NQR_line_MHz": 15.5}, "Lu": {"Vzz_1e21_V_per_m2": 6.09, "asymmetry": 0.65, "isotope": "175Lu", "quadrupole_coupling_size_MHz": 514, "highest_NQR_line_MHz": 105}, "O1": {"Vzz_1e21_V_per_m2": 0.67, "asymmetry": 0.04, "isotope": "17O", "quadrupole_coupling_size_MHz": 0.413, "highest_NQR_line_MHz": 0.124}, "O2": {"Vzz_1e21_V_per_m2": 2.29, "asymmetry": 0.09, "isotope": "17O", "quadrupole_coupling_size_MHz": 1.42, "highest_NQR_line_MHz": 0.425}}}, "ground_state": {"method": "r²SCAN", "program": "dft", "energy_above_hull_meV_per_atom": 0, "magnetic_order": "none"}, "run_times": {"this_property": ["r²SCAN single point with electric field gradients (20 atoms, 144 k-points): 85 s on 4 vCPUs (Intel Xeon)."]}}